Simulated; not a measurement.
{"formula": "TiPdZn", "space_group": "P-62m", "property": "relaxed structure and formation energy", "method": {"name": "r²SCAN", "program": "dft", "known_error": "On alloys and other crystals with few anions or none in our tests, it missed measured formation enthalpies by 0.05 eV per atom and volumes by 1.5% on average. Its competing phases and elements may have used any of our builds. Put on one zero, their energies agreed within 0.13 meV per atom in nine of ten, but about one magnetic run in fifty ended in another state."}, "notes": ["A learned potential took the relaxation's first steps, and DFT finished it. No distortion of lower symmetry was looked for, except any that an order of spins or orbitals brings, so the crystal may be unstable against one.", "The hull is built from a list of measured and predicted phases of these elements, in the same method. Most of those were relaxed by a learned potential and then loosely by DFT, which in a few left the potential's cell as it was.", "In our tests the cohesive energies of 22 transition metals missed by 0.4 eV per atom on average, and a compound carries its elements' errors in proportion.", "The states at the Fermi level are averaged over about 0.1 eV.", "A label such as Pd1 counts that element's sites, in the structure's order.", "The formation energy is relative to ω-Ti (lower in r²SCAN than its usual form), fcc Pd (ferromagnetic in r²SCAN, unlike the real metal; the moments lower that metal by about 10 meV per Pd atom) and hcp Zn.", "r²SCAN can give a metal moments that are too large, or that the real one lacks, and can choose the wrong order."], "caution": "Some of these results are doubtful; see the notes after them.", "values": {"formation_energy_eV_per_atom": -0.488, "energy_above_hull_meV_per_atom": 36, "cohesive_energy_eV_per_atom": 3.91, "band_gap_eV": 0.0, "states_at_fermi_level_per_eV_per_atom": 0.61, "unenhanced_sommerfeld_coefficient_mJ_per_K2_per_mol_of_atoms": 1.45, "density_g_per_cm3": 8.15, "volume_Å3_per_atom": 14.92, "magnetic_order": "ferromagnetic", "kind_of_order_is_decided_in_this_method": false, "net_moment_μB_per_formula_unit": 0.67, "dimensions_of_bonding": 3, "is_polar": false, "nearest_neighbours_Å": {"Pd–Zn": 2.62, "Ti–Pd": 2.73}, "neighbours": {"Ti": "5 Pd (1 at 2.73 and 4 at 2.75 Å), 2 Ti at 2.80 Å and 6 Zn (2 at 2.85 and 4 at 2.88 Å)", "Pd1": "6 Zn at 2.63 Å, 3 Ti at 2.73 Å and 2 Pd at 2.80 Å", "Pd2": "3 Zn at 2.62 Å, 6 Ti at 2.75 Å and 2 Pd at 2.80 Å", "Zn": "4 Pd (2 at 2.62 and 2 at 2.63 Å), 2 Zn at 2.80 Å and 6 Ti (2 at 2.85 and 4 at 2.88 Å) [anticuboctahedron]"}, "lowest_mixture_of_other_formulas": [{"formula": "TiPd2Zn", "space_group": "I4/mmm", "share_of_atoms": 0.667, "formation_energy_eV_per_atom": -0.634, "structure_is_from": "Alexandria"}, {"formula": "TiZn", "space_group": "P4/mmm", "share_of_atoms": 0.333, "formation_energy_eV_per_atom": -0.263, "structure_is_by_analogy": true}], "energy_above_that_mixture_meV_per_atom": 22}, "structure": {"cell": {"a": 7.442, "c": 2.8}, "sites": [["Ti", "3f", 0.3672, 0, 0], ["Pd", "1a", 0, 0, 0], ["Pd", "2d", "1/3", "2/3", 0.5], ["Zn", "3g", 0.7006, 0, 0.5]], "relaxed_in": "r²SCAN", "before_relaxation": {"source": "a calculated one from the Open Quantum Materials Database", "space_group": "P-62m", "cell": {"a": 7.53, "c": 2.775}, "sites": [["Ti", "3f", 0.3663, 0, 0], ["Pd", "1a", 0, 0, 0], ["Pd", "2d", "1/3", "2/3", 0.5], ["Zn", "3g", 0.6996, 0, 0.5]]}}, "notes_on_the_results": {"notes": ["Another state ties with parallel spins, which are shown by convention.", "The crystal lies 36 meV per atom above another structure of this formula, one built by analogy with a form of TiPtAl, in space group P6_3/mmc. That structure has a formation energy of −0.524 eV per atom and 14.7 Å³ per atom, and is listed with 6 atoms in its primitive cell. On its own mesh of k-points, that structure's gap is zero in r²SCAN.", "The magnetic order is undecided, since the lowest states are too close to rank with confidence."]}, "run_times": {"relaxation_and_ground_state": ["The learned potential PET-MAD, first guess at the structure, which DFT may not use (9 atoms): 18 s on 4 vCPUs (AMD EPYC).", "r²SCAN single point, 9 runs (9 atoms): from 14 s (72 k-points, spin-polarised) to 61 s (960 k-points, spin-polarised) on 4 vCPUs (Intel Xeon), summing to 5.0 min.", "r²SCAN single point, 6 runs (spin-polarised): from 24 s (18 atoms, 480 k-points) to 2.1 min (36 atoms, 240 k-points) on 16 vCPUs, summing to 6.0 min.", "r²SCAN relaxation, 3 runs (spin-polarised): from 39 s (9 atoms, 350 k-points, 6 steps) to 2.0 min (18 atoms, 480 k-points, 4 steps) on 16 vCPUs (Intel Xeon), summing to 4.5 min.", "r²SCAN single point (18 atoms, 189 k-points, spin-polarised, light settings): 1.8 min on 4 vCPUs (Intel Xeon).", "r²SCAN single point, 3 runs (18 atoms, 324 k-points, spin-polarised, light settings): 57 s to 5.8 min each on 16 vCPUs, summing to 8.0 min.", "r²SCAN single point with band energies (9 atoms, 960 k-points, bands at 164 k-points, spin-polarised): 38 s on 16 vCPUs (Intel Xeon).", "Together these used 5.6 vCPU-hours."]}}